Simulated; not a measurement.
{"formula": "TiW2Ru5B2", "space_group": "P4/mbm", "property": "optical response and colour of a metal", "method": {"name": "r²SCAN", "program": "dft", "known_error": "In our tests on 21 metals, its reflectance near 633 nm missed the measured one by 4 percentage points in the median, but by 19 to 28 in copper, TiN and AuAl₂, and in an earlier test by 38 in VN."}, "notes": ["The spectrum is that of independent particles, without local fields or spin–orbit coupling. The free electrons' damping isn't calculated, but taken as 0.1 eV. The transitions between bands are smeared by 0.1 eV, and their lifetimes, which would smooth peaks and dips, are left out.", "A reflectance is a flat surface's at normal incidence, and the colour is that of its mirror reflection in daylight. They and ε are means over polarisations. The film is free-standing and has that mean ε, and the sunlight is AM1.5G. The sphere is far smaller than the wavelength, and a value for a range is a mean over photon energy.", "The lowest plasmon is taken as the first energy at which ε₁ rises through zero with an ε₂ under 2, or under 5 if that zero is sharp."], "caution": "Some of these results are doubtful; see the notes after them.", "values": {"unscreened_plasma_energy_of_free_electrons_eV": 3.02, "least_unscreened_plasma_energy_over_polarisations_eV": 1.38, "polarisation_of_plasmon_and_onset": "along c", "lowest_plasmon_eV": null, "interband_onset_eV": null, "reflectance_percent": {"450 nm": 59, "550 nm": 57, "633 nm": 55, "650 nm": 56}, "permittivity_at_633_nm": {"ε1": 24, "ε2": 29}, "interband_ε2": {"0.5 eV": 7.4, "0.75 eV": 13, "1 eV": 24, "1.25 eV": 25, "1.5 eV": 26, "2 eV": 29, "3 eV": 32, "5 eV": 17}, "colour_CIELAB": {"L*": 80, "a*": 0, "b*": -2, "C*": 2}, "sunlight_absorbed_by_an_opaque_piece_percent": 44, "daylight_through_a_10_nm_film_percent": 12, "width_of_hyperbolic_range_eV": 0.35, "absorption_of_a_small_sphere_in_water_um2_per_um3": {"400 to 700 nm": 5.9, "700 to 1350 nm": 2.3}, "mean_interband_ε2_from_800_to_2500_nm": 19}, "structure": {"cell": {"a": 9.294, "c": 2.91}, "sites": [["Ti", "2a", 0, 0, 0], ["W", "4g", 0.178, 0.678, 0], ["Ru", "2c", 0, 0.5, 0.5], ["Ru", "8j", 0.0699, 0.2158, 0.5], ["B", "4g", 0.3761, 0.8761, 0]], "relaxed_in": "r²SCAN", "starting_structure": "a calculated one from the Alexandria database"}, "ground_state": {"method": "r²SCAN", "program": "dft", "energy_above_hull_meV_per_atom": 8, "magnetic_order": "none"}, "notes_on_the_results": {"notes": ["The free electrons' plasma energy is 3.02 eV (1.4 across c and 4.9 along c). The plasmon is given for light polarised along c, where the crystal conducts best. That polarisation's ε₁ first rises through zero at 0.77 eV, but with an ε₂ of 18 that is too damped to count as a plasmon. That polarisation has no plasmon up to 24 eV.", "Up to 8 eV, the mean ε₂ of the transitions between bands has a local peak of 37 at 2.6 eV. For light polarised along c, the ε₂ of the transitions between bands is already over 1 at 0.3 eV, the lowest energy that is looked at, so no onset is given.", "At 633 nm, depending on the polarisation, it reflects 56% across c and 54% along c, a contrast of 3 points by the unrounded values.", "The absorption of a small sphere of it in water has no strong, clear peak between 0.5 and 5 eV, but rises to 30 μm² per μm³ by 5 eV. The sphere's plasmon needs ε₁ near −3.5 and a small ε₂.", "From 0.3 eV, the lowest energy that is looked at, to 0.65 eV the crystal is hyperbolic: ε₁ is negative for one polarisation and positive for another, and in both larger in size than ε₂. The loss matters least at 0.42 eV, where ε is 29 + 11i across c and −103 + 43i along c. Its upper end is set by the negative ε₁, and just beyond it ε is −16 + 17i along c.", "Its free electrons move almost only along one direction. Such a metal often opens a gap by a Peierls distortion, which needs a larger cell or less symmetry than the relaxation allows."]}, "run_times": {"this_property": ["r²SCAN single point with independent-particle optics (20 atoms, 256 k-points, 290 bands, k·p interpolation between the k-points): 9.1 min on 4 vCPUs (Intel Xeon)."]}}